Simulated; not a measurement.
{"material": "amorphous Ti₆₀Ta₂₀Zr₂₀", "nominal_atomic_percent": {"Ta": 20.0, "Ti": 60.0, "Zr": 20.0}, "how_its_cells_were_made": "The learned potential PET-MAD-S 1.6 cooled 6 melts of about 100 atoms (starting temperature 1800 to 2000 K) at 16 to 130 K/ps, with its pressure corrected to DFT's, to 45% of their starting temperature, and then to 300 K in a few ps. VASP, in r²SCAN at one k-point, without spin, then relaxed each glass's atoms and volume at 0 K. So fast a quench leaves more disorder than a real glass has, and the composition may really crystallise or unmix.", "cell": "Number 3 of 3. One cell's values scatter about the glass's.", "atoms_in_the_cell": {"Ta": 20, "Ti": 60, "Zr": 20}, "structure": {"method": "A learned potential's quench, relaxed in r²SCAN by VASP.", "cubic_cell_side_angstrom": 12.324, "positions_angstrom": {"Ta": [[3.31, 8.04, 10.63], [2.69, 9.92, 4.52], [11.53, 11.32, 10.91], [4.21, 10.2, 0.05], [6.87, 11.67, 12.03], [9.24, 10.31, 0.16], [1.61, 11.67, 6.81], [2.7, 2.67, 10.05], [6.71, 1.73, 8.05], [8.44, 7.64, 12.01], [2.44, 5.05, 11.48], [5.25, 10.82, 3.55], [2.01, 7.22, 4.16], [12.0, 5.27, 12.3], [4.74, 0.36, 1.44], [10.54, 9.04, 4.76], [3.53, 3.21, 3.59], [11.85, 1.44, 6.92], [9.7, 0.74, 0.21], [8.34, 3.17, 2.43]], "Ti": [[8.19, 7.51, 5.74], [9.87, 5.81, 10.22], [11.42, 11.11, 7.86], [8.91, 5.46, 4.0], [6.19, 6.01, 6.92], [3.05, 8.27, 6.8], [5.96, 1.9, 3.42], [10.45, 8.8, 10.03], [6.93, 6.54, 2.48], [8.18, 1.56, 10.31], [7.97, 9.87, 4.4], [1.79, 4.39, 1.8], [4.92, 2.59, 5.87], [3.63, 5.44, 5.75], [9.67, 3.08, 8.27], [4.28, 10.75, 6.6], [0.38, 11.51, 4.12], [4.02, 5.83, 2.79], [11.8, 6.43, 2.57], [12.27, 11.9, 1.19], [3.91, 0.88, 7.95], [10.28, 10.79, 2.73], [0.76, 1.98, 4.47], [7.49, 4.95, 11.86], [5.9, 6.16, 9.86], [9.87, 3.33, 11.69], [0.45, 9.2, 5.98], [9.17, 0.5, 7.46], [8.09, 7.55, 8.76], [7.57, 3.58, 6.31], [5.83, 4.12, 1.64], [6.09, 4.64, 4.26], [11.06, 1.39, 9.72], [6.99, 2.06, 0.34], [0.64, 6.97, 10.34], [9.34, 8.01, 2.57], [2.43, 0.12, 12.01], [6.32, 11.52, 8.7], [9.1, 5.46, 7.31], [0.32, 9.11, 2.84], [7.48, 4.12, 9.2], [1.45, 9.86, 11.76], [1.24, 0.29, 9.32], [1.07, 4.69, 4.49], [11.34, 6.46, 5.17], [11.97, 4.46, 7.01], [1.18, 6.54, 6.69], [4.75, 3.68, 8.14], [3.92, 8.62, 2.3], [1.9, 1.41, 2.12], [8.48, 1.57, 4.79], [5.03, 8.04, 8.36], [3.68, 2.76, 0.48], [5.18, 3.87, 10.83], [2.4, 10.9, 2.04], [9.34, 5.58, 1.21], [10.33, 11.84, 5.3], [10.78, 1.11, 2.98], [6.61, 9.41, 6.83], [9.21, 9.68, 7.16]], "Zr": [[2.96, 5.73, 8.77], [6.75, 9.38, 1.57], [5.06, 1.01, 10.67], [2.16, 2.95, 6.98], [0.14, 4.13, 9.66], [10.5, 3.36, 5.12], [11.33, 3.57, 2.16], [5.04, 6.74, 0.19], [1.83, 7.37, 0.9], [5.27, 7.99, 4.69], [3.74, 10.69, 9.53], [0.42, 2.23, 12.07], [7.79, 12.29, 2.47], [6.68, 12.15, 5.84], [3.3, 0.45, 4.64], [6.44, 9.16, 10.59], [8.87, 11.09, 9.73], [11.3, 8.29, 0.34], [1.15, 9.36, 8.89], [11.1, 7.37, 7.9]]}}, "density": {"method": "The volume that VASP's r²SCAN gave after the learned potential's quench.", "known_error": "Against 31 measured amorphous metals it was 3% high on average, and its root-mean-square error in a change was 9%.", "g_per_cm3": 7.38}, "resistivity": {"method": "Calculated by the Kubo–Greenwood formula, in r²SCAN without spin, by our plane-wave PAW DFT code, at 500 eV on a shifted 3×3×3 mesh. The formula's delta function is broadened to a half-width of 0.1 eV at 1/e of its height. The conductivity is averaged over the axes. The structure is VASP's relaxed one, with no thermal motion, so the temperature enters only by the Fermi function. Spin–orbit coupling, localisation beyond the cell, and a real sample's impurities, voids and surfaces are left out.", "known_error": "It narrowly missed our bar on 93 measured amorphous metals with under 40% of Mn, Fe and Co. It was about 10% low on average, and the root-mean-square error of the logarithm was 26% (32% among films), against 53% for one constant. By a split made afterwards, the 71 that are based on transition metals give 21% against 28%, with 83% of clearly different pairs in the right order, where our bar is 85%. All ten that measure over 300 µΩ cm came out at 0.4 to 0.7 of that. Only one of the 93 held nitrogen, and none was a boride or phosphide of an early transition metal.", "cautions": ["Some of these results are doubtful; see the notes after them."], "at_300_k_microohm_cm": 158.0, "at_other_broadenings_microohm_cm": {"0.05 eV": 159.0, "0.2 eV": 157.0, "0.4 eV": 149.0}, "notes_on_the_results": {"cautions": ["In this cell, Bragg reflections are stronger than in most of our glasses, and such partial order can lower the resistivity.", "Among the checked alloys that were calculated at 100 to 200 µΩ cm, one constant did as well as this method (22%), so a small difference from another such alloy may not be real."]}}, "density_of_states": {"method": "Our sums over the same levels, in r²SCAN without spin, by our plane-wave PAW DFT code, each broadened by exp(−x²/s²) with s = 0.15 eV, and counting both spins.", "known_error": "It wasn't checked against measurements. A measured Sommerfeld coefficient is larger than the bare one, by the electrons' coupling to vibrations and spins.", "at_the_fermi_level_per_ev_and_atom": 1.2}, "run_times": ["r²SCAN ground state and Kubo–Greenwood sums in our DFT code (100 atoms): 418 s on 16 vCPUs (AMD EPYC)."]}